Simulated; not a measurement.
{"formula": "KCuZrTe3", "space_group": "P2_1/m", "property": "Bader charges", "method": {"name": "r²SCAN+rVV10, with Bader's analysis of the density", "program": "our DFT code", "known_error": "In our tests on over 100 crystals, our DFT code's and VASP's mean charges of an element differed by 0.01 e in the median, and by about 0.3 e at most, in perchlorates, where our DFT code's match a calculation with all the electrons."}, "notes": ["Sites are numbered by element in the order of the structure's list, and are given only where an element's atoms differ by 0.05 e or more.", "A Bader charge is not an oxidation state: in a salt it's usually smaller, and in an alloy it also counts how the atoms share the space.", "Our own script averages the atoms' charges, and gives any maximum of the density on a bond between two like atoms of a non-metal or metalloid to those atoms.", "The values leave out spin–orbit coupling.", "The remaining notes are on the crystal's structure and ground state.", "r²SCAN+rVV10 puts Cu's and Ag's filled d levels too high, so such a compound's gap is typically 0.6 to 1.1 eV too narrow, and can close."], "structure": {"cell": {"a": 8.573, "b": 4.133, "c": 10.797, "beta": 111.64}, "sites": [["K", "2e", 0.2237, 0.25, 0.1942], ["Cu", "2e", 0.4154, 0.25, 0.8955], ["Zr", "2e", 0.8003, 0.25, 0.3303], ["Te", "2e", 0.4297, 0.25, 0.6592], ["Te", "2e", 0.7423, 0.25, 0.0547], ["Te", "2e", 0.9396, 0.25, 0.6282]], "relaxed_in": "r²SCAN+rVV10", "starting_structure": "a calculated one from the Alexandria database"}, "values": {"mean_charges_e": {"K": 0.8, "Cu": 0.16, "Zr": 1.81, "Te": -0.92}, "charges_of_unlike_sites_e": {"Te1": -0.89, "Te2": -0.82, "Te3": -1.05}, "mean_basin_volumes_Å3": {"K": 21.9, "Cu": 15.5, "Zr": 14.9, "Te": 41.9}}, "ground_state": {"method": "r²SCAN+rVV10", "program": "our DFT code", "energy_above_hull_meV_per_atom": 0, "magnetic_order": "none"}, "notes_on_the_results": {"notes": ["The remaining notes are on the crystal's structure and ground state.", "Spin–orbit coupling takes the ground state's density of states at the Fermi level from 0.00 to 0.02 per eV per atom."]}, "run_times": {"this_property": ["Our DFT code, r²SCAN+rVV10 single point with Bader charges (12 atoms, 240 k-points): 33 s on 16 vCPUs (Intel Xeon)."]}}